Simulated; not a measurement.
{"step": "CH2CC* → CH2* + C2*", "face": "Mo(111)", "about": "Part of a network of reactions for the thermal atomic layer deposition of Mo on itself. The slab was cut from the crystal at rev-vdW-DF2's lattice (a = 3.149 Å), and is 9.7 Å thick, with its lowest 50% of atoms held. In rev-vdW-DF2 its surface energy is 8% above that of the lowest face that was tried, (110). In rev-vdW-DF2's tests of this slab with Cl, CO and an adatom, a finer k-mesh than the energies' moved an energy of adsorption by up to 0.03 eV (1.5%), a wider cell (where the site was the same) by 0.010 eV (0.6%), and more held layers by 0.06 eV (3.7%), where the percentages are of those energies' mean size.", "method": "Plane-wave PAW DFT in our DFT code. rev-vdW-DF2 made the structures and vibrations, from starts that learned potentials proposed, and r²SCAN+rVV10, optB88-vdW and RPBE are single points on those structures. optB88-vdW is close kin to rev-vdW-DF2, so their agreement shows little, and RPBE has no dispersion, so it binds large fragments too weakly. A star marks what is adsorbed. Each fragment is alone in its cell on a clean face, where a film that grows is crowded and rough. Energies are electronic, with no zero-point energy unless they say so. The slab is Mo84, with its lowest 42 atoms held, in a cell of 1.20 nm² by 25 Å, with a dipole correction. Its k-mesh is 2×2 shifted for structures and 3×3 shifted for energies, which are extrapolated from a Gaussian smearing of 0.2 eV. Each energy had a search for lower electronic states. rev-vdW-DF2's also tested for a magnet, and the other methods have spin only where it found one. Wavenumbers are with the slab held still, so by the reduced mass the stretch of a bond to one of its atoms is too low, by up to about half where that atom is much the lighter. Reactants and products are each at their lowest found, and apart, from runs that aren't among those timed here. Atoms count as bonded within 1.22 times the sum of their covalent radii plus 0.1 Å, and hollows of different stacking aren't told apart.", "search": "The learned potential PET-MAD began 18 scans and 40 guesses with the bonds half made, and refined the lowest, which it also tried at 24 other places. Another learned potential climbed from 32 copies of the lowest tops. DFT tried 1 of the lowest paths, and a lower one may exist. Moves between sites and conformers are taken to be faster than the step. One calculator jumped between all these structures, which is the likely cause of any warning on its trajectory's energy.", "known_errors": ["Against 15 barriers of small molecules on Ru, Rh, Ir and NiAl, derived from measurements (three are those of functionals that match molecular beams, one of them RPBE), the mean absolute error was 0.41 eV (46% of the mean size) in rev-vdW-DF2, 0.50 (55%) in r²SCAN+rVV10, 0.35 (39%) in optB88-vdW and 0.16 (18%) in RPBE. On average rev-vdW-DF2 put the 7 from the gas 0.56 eV (77%) too low, the 5 splittings on the surface 0.29 eV (31%) too low and the 3 recombinations 0.28 eV (22%) too high. In rev-vdW-DF2, 29 differences between them of over 0.2 eV (0.87 on average) were 58% off, and 86% had the right sign. So rev-vdW-DF2 missed our pass mark (0.2 eV and 25%, with differences under 50% off and 85% right in sign). RPBE met it. Trends between faces are barely tested. No measured case had a halogen, a precursor or a large ligand, or was on Mo or a silicide.", "A random 162 steps were searched again on PET-MAD alone, about three times as hard and from another seed. In rev-vdW-DF2 its top was over 0.1 eV lower (about 14% of a typical barrier) in 24, and that much higher in 11. Only 10 of the lower ones were converged saddles that lead to the products, and those were at most 0.5 eV lower.", "As a test of the program alone, VASP made r²SCAN+rVV10 single points on the same structures for 1099 steps of smaller fragments without spin. Its barriers differed from our DFT code's by a mean 0.004 eV (0.6% of their mean size), and by at most 0.03."], "outcome": "The top is a saddle that was converged on DFT's forces, with a negative curvature along its mode. DFT relaxations from its two sides gave the structures before and after it. Those could stop at 0.05 eV/Å, so either may be a shelf and no true minimum.", "top_above_the_reactants_eV": {"rev-vdW-DF2": 0.85, "r²SCAN+rVV10": 0.81, "optB88-vdW": 0.91, "RPBE": 0.96, "range": "0.15 eV, 17% of their mean size (0.10 eV without RPBE)"}, "reaction_energy_eV": {"rev-vdW-DF2": -0.05, "r²SCAN+rVV10": -0.1, "optB88-vdW": -0.04, "RPBE": -0.02, "range": "0.08 eV, of values near zero (0.06 eV without RPBE)", "signs": "too near zero to tell"}, "rates": {"about": "By transition-state theory, at kT/h over the highest in free energy of the top and the two sides, with no tunnelling, diffusion or count of equivalent paths. Where two fragments meet, a constant is per site, and is to be multiplied by both coverages. The adsorbate's atoms vibrate harmonically on a rigid slab, with imaginary modes and those under 50 cm⁻¹ raised to that, which understates the entropy of what is loosely bound.", "°C": [200, 300, 400], "forward": {"rev-vdW-DF2_zero_point_change_to_the_top_eV": -0.09, "rev-vdW-DF2_prefactor_over_the_top_at_300_°C_per_s": "7.8e+12", "log10_rate_constant_per_s": {"rev-vdW-DF2": [4.7, 6.2, 7.2], "r²SCAN+rVV10": [5.2, 6.6, 7.5], "optB88-vdW": [4.1, 5.7, 6.8], "RPBE": [3.6, 5.2, 6.4], "range": [1.6, 1.4, 1.1], "range_without_RPBE": [1.1, 0.9, 0.7]}}, "backward": {"rev-vdW-DF2_zero_point_change_to_the_top_eV": 0.01, "rev-vdW-DF2_prefactor_over_the_top_at_300_°C_per_s": "3.7e+12", "log10_rate_constant_per_s": {"rev-vdW-DF2": [2.9, 4.6, 5.7], "r²SCAN+rVV10": [2.7, 4.4, 5.6], "optB88-vdW": [2.3, 4.1, 5.4], "RPBE": [2.0, 3.9, 5.1], "range": [0.9, 0.7, 0.6], "range_without_RPBE": [0.6, 0.5, 0.3]}}}, "in_rev-vdW-DF2": {"apart": {"CH2CC*": "C to 4 Mo (×2); C to 1 Mo", "CH2*": "C to 3 Mo", "C2*": "C to 4 Mo (×2)"}, "along_the_path": {"before": {"eV_against_the_top_on_the_structures_mesh": -0.85, "parting_C2–C3_Å": 1.44, "bonded": "C to 4 Mo (×2); C to 1 Mo"}, "top": {"eV_against_the_top_on_the_structures_mesh": 0.0, "parting_C2–C3_Å": 1.91, "bonded": "C to 4 Mo (×2); C to 2 Mo"}, "after": {"eV_against_the_top_on_the_structures_mesh": -0.96, "parting_C2–C3_Å": 3.48, "bonded": "C to 4 Mo (×2); C to 3 Mo"}}, "at_the_top": {"bonds_to_the_slab_Å": {"C1–Mo(s)": [2.12, 2.18, 2.21, 2.25], "C2–Mo(s)": [2.17, 2.25, 2.42, 2.46], "C3–Mo(s)": [2.21, 2.26]}, "own_bonds_Å": {"C1–C2": 1.41, "C2–C3": 1.91, "C3–H4": 1.13, "C3–H5": 1.1}, "bader_charge_e": -2.0, "bader_charges_e": {"C1": -0.88, "C2": -0.64, "C3": -0.52, "H4": -0.01, "H5": 0.05}, "work_function_eV": {"clean": 4.27, "with_it": 4.16}, "d_band_centre_of_the_bonded_atoms_when_clean_eV": -0.17, "largest_move_of_a_slab_atom_Å": 0.16, "wavenumbers_cm-1": "383i 211 262 358 409 439 472 488 563 733 859 1158 1333 2637 2962", "structure_Å": "C1 0.00 0.00 0.45; C2 1.40 0.12 0.62; C3 1.77 -1.62 1.30; H4 2.72 -1.76 1.91; H5 1.00 -1.60 2.08; Mo(s) 0.92 -0.27 -1.54; Mo(s) -1.77 0.28 -0.68; Mo(s) 0.11 2.14 0.05; Mo(s) -0.70 -2.10 0.06; Mo(s) 2.64 1.76 -0.65; Mo(s) 3.33 -0.68 0.05; Mo(s) 1.78 -2.77 -0.64"}}, "run_times": ["a search for a fragment's poses with the learned potential PET-MAD (89 atoms): 477 s on 16 vCPUs (AMD EPYC).", "a search for a step's saddles with the learned potential PET-MAD (89 atoms): 847 s on 16 vCPUs (Intel Xeon).", "rev-vdW-DF2 search for a saddle and its ends in our DFT code, with the learned potential PET-MAD choosing the steps (89 atoms): 655 s on 16 vCPUs (AMD EPYC).", "rev-vdW-DF2 relaxation of a slab in our DFT code (84 atoms): 71 s on 16 vCPUs (Intel Xeon).", "rev-vdW-DF2 single point on a slab in our DFT code, with a search for lower electronic states, 3 runs (84 to 89 atoms): 55 to 929 s each on 16 vCPUs (AMD EPYC, Intel Xeon).", "r²SCAN+rVV10 single point on a slab in our DFT code, with a search for lower electronic states, 2 runs (84 to 89 atoms): 183 to 225 s each on 16 vCPUs (AMD EPYC).", "optB88-vdW single point on a slab in our DFT code, with a search for lower electronic states, 2 runs (84 to 89 atoms): 81 to 97 s each on 16 vCPUs (AMD EPYC, Intel Xeon).", "RPBE single point on a slab in our DFT code, with a search for lower electronic states, 2 runs (84 to 89 atoms): 168 to 503 s each on 16 vCPUs (Intel Xeon).", "searches for saddles and their ends with a learned potential, and not DFT (89 atoms): 29 s on one shared H100.", "rev-vdW-DF2 force constants of an adsorbate by finite differences in our DFT code (89 atoms): 619 s on 16 vCPUs (AMD EPYC)."]}